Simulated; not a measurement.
{"formula": "LuAu4", "space_group": "I4/m", "property": "Mössbauer parameters", "of": {"nucleus": "197Au"}, "method": {"name": "r²SCAN", "program": "dft", "known_error": "Those of linear gold(I) were 11 to 38% too small, and those of square-planar gold(III) up to 1.9 mm/s off, most of all where the measured one is near zero."}, "notes": ["Spin–orbit coupling is left out, which can move the gradients at and beside Lu and Au. In our tests it moved some heavy elements' by next to nothing, and Bi's in Bi₂Se₃ by over half."], "structure": {"cell": {"a": 6.706, "c": 4.122}, "sites": [["Lu", "2a", 0, 0, 0], ["Au", "8h", 0.2, 0.3985, 0]], "relaxed_in": "r²SCAN", "starting_structure": "a calculated one from the Materials Project"}, "values": {"sites": {"Au": {"isomer_shift_mm_per_s": null, "quadrupole_splitting_mm_per_s": -0.88, "Vzz_1e21_V_per_m2": -7.66, "asymmetry": 0.69, "Vzz_axis": "at right angles to c"}}}, "ground_state": {"method": "r²SCAN", "program": "dft", "energy_above_hull_meV_per_atom": 0, "magnetic_order": "none"}, "notes_on_the_results": {"notes": ["The parameters are for atoms at rest. Velocities are for the γ ray of 77.3 keV. The splitting has the sign of eQVzz, for the ground level's tabulated quadrupole moment Q of +547 mb (Stone, IAEA, INDC(NDS)-0833, 2021).", "At Au the isomer shift comes out as +1.99 mm/s.", "By Löwdin's projections in the DFT code, Au's d orbitals hold 9.67 electrons, and dxy + dx²−y² − (dxz + dyz)/2 − dz² is −0.02, with z along the axis of Vzz. These counts move charge from anions to cations, so they compare only between sites with like neighbours, and to about 0.03 electron. A positive imbalance makes Vzz more positive, but uneven p orbitals, which aren't counted, often outweigh it.", "The isomer shift is against a source in Pt, from the density at the nucleus by a straight line that is fitted to the measured shifts of 12 sites. It misses those by nearly a fifth of their range, so the shift isn't given as a value."]}, "run_times": {"this_property": ["r²SCAN single point with electric field gradients (5 atoms, 4,320 k-points): 2.2 min on 4 vCPUs (Intel Xeon).", "r²SCAN single point with electric field gradients on a coarser k-mesh as a check (5 atoms, 2,048 k-points): 41 s on 4 vCPUs (Intel Xeon).", "r²SCAN single point (5 atoms, 1,215 k-points): 25 s on 4 vCPUs (AMD EPYC).", "Together these used 13 vCPU-minutes."]}}